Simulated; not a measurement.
{"formula": "AuAsO4", "space_group": "I-4", "property": "band gap under pressure", "method": {"name": "r²SCAN, from cells of slightly less and more volume with the shape and atoms relaxed, at 0 K", "program": "dft", "known_error": "In our tests of r²SCAN on nine mostly stiff crystals without moments, the gap's dE/d ln V was on average 1.0 eV from the measured one and its dE/dP 7 meV per GPa, though a soft crystal's error per GPa can be many times that."}, "notes": ["The slopes leave out spin–orbit coupling, which can change them.", "The remaining notes are on the crystal's structure and ground state.", "In our tests on compounds of Rh, Ir, Pd, Pt or Au with oxygen or a halogen, the gap in r²SCAN was typically 30 to 50% narrower than HSE06's, which may itself be too wide."], "structure": {"cell": {"a": 6.035, "c": 4.471}, "sites": [["Au", "2a", 0, 0, 0], ["As", "2c", 0, 0.5, 0.25], ["O", "8g", 0.1175, 0.3081, 0.0198]], "relaxed_in": "r²SCAN", "starting_structure": "a calculated one from the Open Quantum Materials Database"}, "values": {"gap_slope_with_pressure_meV_per_GPa": 24.9, "gap_slope_with_log_volume_eV": -1.37, "least_direct_gap_slope_with_log_volume_eV": -1.97, "hydrostatic_bulk_modulus_GPa": 55.0}, "ground_state": {"method": "r²SCAN", "program": "dft", "energy_above_hull_meV_per_atom": 51, "band_gap_eV": 2.4, "band_gap_with_spin_orbit_eV": 2.34, "magnetic_order": "none"}, "notes_on_the_results": {"notes": ["With 2% less and more volume (steps of 0.02 in ln V), and the shape and atoms relaxed, the pressure changes by +1.15 and −1.05 GPa, which is a bulk modulus of 55.0 GPa. Each 1% of volume changes a by 0.15% and c by 0.69%.", "The r²SCAN gap changes by +25 meV when squeezed and by −30 meV when stretched, so dE/d ln V is −1.37 eV and dE/dP is 24.9 meV per GPa.", "The least direct gap changes by +37 meV when squeezed and by −42 meV when stretched, so its dE/d ln V is −1.97 eV and its dE/dP is 35.8 meV per GPa.", "The remaining notes are on the crystal's structure and ground state.", "The crystal lies 51 meV per atom above another structure of this formula, one from the Materials Project in space group C2/c."]}, "run_times": {"this_property": ["r²SCAN relaxation in a fixed cell, 5 runs (6 atoms, 500 k-points): from 16 s (1 step) to 43 s (5 steps) on 4 vCPUs (Intel Xeon), summing to 2.0 min.", "r²SCAN single point with band energies, 3 runs (6 atoms, 108 k-points, bands at 46 k-points): 11 to 12 s each on 4 vCPUs (Intel Xeon), summing to 34 s.", "Together these used 10 vCPU-minutes."]}}